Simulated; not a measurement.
{"material": "amorphous SiO₂/largely crystalline HfO₂ with an oxide layer of 50% P and 50% W", "family": "dipole layers between amorphous silica and largely crystalline hafnia", "design": {"dopant": "W", "codopant": "P", "share": 50}, "added_cations_1e14_per_cm2": {"P": 3.63, "W": 3.63}, "method": "Learned potentials made this structure. NEP89 quenched the two films, and PET-MAD relaxed them, and then, with every mass set to 25 u, melted the middle of the stack at 5000 K, held it at 3200 K for 4.5 ps, cooled it to 1400 K in 9 ps and then to 100 K, and relaxed it. r²SCAN at 500 eV (PAW, Γ point, dipole correction) then relaxed it for up to 12 steps, towards 0.12 eV/Å. Atoms tagged 0 stayed where the potentials put them, and those tagged 2 moved as one body. The undoped stacks' and crystalline oxides' values were calculated beforehand in the DFT code, with the same PAW files. A threshold shift is the vacuum step of a blank, which is the same stack with a layer of HfO₂, less this stack's. In trials with P alone, no chain of bonds joined the silica to the hafnia in 3 of 16 cells. The shift of such a cell is that of two separate faces with the oxide between them, and not of a bonded gate stack.", "check_against_measurements": "This method missed its check: for six elements, differences between mean shifts were 0.32 V off, where 0.25 was allowed and predicting no change gives 0.44. That supports a large change's direction, and not its size. The other quantities are unchecked. No measured shift was compared for P. No measured shift was compared for W.", "limits": "There is no silicon channel, gate metal or fixed charge, and the layer was put at the interface by hand. The potentials have no explicit long-range electrostatics. PET-MAD's energies favour large dipoles more than r²SCAN's do, so it probably exaggerates differences between layers. The slab's free faces can set its gap. The melt's height is fixed by an assumed volume for each oxide, which the added thickness mostly repeats.", "note": "This is one small glass. Its step scatters from glass to glass by 0.6 to 1.2 V, depending on the layer, so only the mean of many is a prediction. A state's shares are as the DFT code divides it among the atoms, and another division would give other shares.", "zero_of_the_shifts": "The blank only adds HfO₂ to HfO₂, which should shift nothing, yet its vacuum step lies 0.26 ± 0.05 V from that of the stack with no layer, for an unknown cause. So the zero of these shifts is unsure by about that much, and those from the blank were mostly more negative than the measured ones.", "threshold_shift_of_all_cells_V": {"mean": -0.335, "standard_error": 0.097, "cells": 124, "mean_from_the_stack_with_no_layer": -0.058}, "r2SCAN": {"vacuum_step_hafnia_less_silica_eV": -0.983, "slab_gap_eV": 2.719, "highest_filled_state_shares": {"O": 0.93, "Si": 0.0, "Hf": 0.07, "P": 0.0, "W": 0.0}, "lowest_empty_state_shares": {"O": 0.39, "Si": 0.0, "Hf": 0.06, "P": 0.01, "W": 0.55}, "threshold_shift_V": -0.293, "largest_force_left_eV_per_angstrom": 0.093, "dopants": {"P": {"effective_coordination_number": 3.9, "oxygen_bond_angstrom": 1.536, "share_of_its_oxygens_on_Si": 0.31, "share_of_its_oxygens_on_Hf": 0.25}, "W": {"effective_coordination_number": 4.12, "oxygen_bond_angstrom": 1.814, "share_of_its_oxygens_on_Si": 0.06, "share_of_its_oxygens_on_Hf": 0.44}}, "Si_O_Si_bridges": 45, "oxygens_on_one_Si": 6, "O_O_bonds": 0}, "structure_from_the_learned_potentials": {"cell_angstrom": [10.5, 10.5, 31.0], "elements": "O O O O O O Si O Si Si Si O O O O O Si Si Si O O O O O O Si Si Si O O O Si O O O O Si O O O O Si O O O O Si Si O O Si Si O O Si O O O O O Si Si Si Si O O O Si O O O Si O O Hf O O Hf Hf Hf O O O Hf O O O O Hf O O O Hf O O Hf O O O O Hf O Hf O O Hf O O O O O O Hf Hf Hf O Hf Hf O O O Hf Hf O Hf O O O Hf O Hf O O O O O O O O Hf Hf O O Hf O O P O O O O W O O O O O O O P O O W O O O W P W O P O O O", "tags": "010001100100101110101101100111011110100001101111011100001100000110101010222211121121122122122121222111221222211122111111122211121211212121222211111111111111111111111111111111", "positions_angstrom": [[2.609, 7.785, 8.418], [6.381, 5.604, 11.872], [5.663, 5.964, 8.635], [4.306, 8.141, 6.47], [8.296, 1.01, 6.306], [7.321, 8.284, 12.113], [9.442, 0.557, 12.394], [8.242, 5.737, 7.63], [5.286, 4.387, 8.568], [9.262, 3.5, 11.771], [10.488, 8.053, 6.584], [6.395, 3.799, 7.559], [3.322, 4.521, 12.463], [2.153, 3.563, 5.85], [5.447, 3.845, 10.069], [0.834, 8.987, 10.089], [2.319, 5.348, 11.504], [8.825, 5.439, 6.143], [1.209, 7.604, 9.274], [3.838, 4.085, 7.907], [4.278, 1.235, 9.766], [2.762, 6.891, 11.031], [0.274, 1.742, 6.139], [7.709, 3.356, 11.365], [5.459, 9.909, 13.067], [6.728, 1.001, 6.636], [0.624, 3.317, 6.384], [3.014, 0.723, 10.634], [7.624, 6.908, 9.961], [9.65, 0.273, 10.822], [6.477, 1.127, 8.264], [5.564, 0.363, 9.348], [9.899, 7.116, 13.576], [6.408, 10.386, 10.64], [5.397, 3.088, 12.496], [6.797, 8.0, 7.654], [0.725, 4.422, 9.437], [1.538, 8.068, 6.066], [9.853, 0.628, 8.334], [2.889, 5.972, 6.394], [6.051, 10.086, 6.212], [3.743, 8.147, 11.488], [1.606, 0.87, 9.827], [4.785, 4.361, 5.49], [3.009, 1.819, 11.83], [2.13, 4.263, 10.286], [3.789, 2.969, 12.656], [0.224, 10.499, 9.663], [9.567, 6.902, 5.846], [10.074, 3.782, 10.391], [6.786, 9.831, 12.119], [6.633, 7.09, 11.245], [9.976, 4.324, 5.814], [4.895, 9.647, 8.534], [7.15, 6.618, 8.447], [6.222, 2.207, 5.653], [3.281, 9.648, 11.06], [0.716, 6.06, 9.597], [7.487, 4.775, 5.38], [0.604, 3.731, 7.938], [3.409, 4.463, 6.372], [5.507, 8.925, 7.216], [6.265, 3.812, 5.939], [6.249, 4.019, 11.472], [5.183, 7.75, 10.874], [0.049, 7.833, 8.235], [9.769, 2.159, 12.556], [2.859, 7.511, 6.834], [9.305, 4.788, 12.794], [9.984, 9.557, 6.234], [7.885, 0.31, 12.752], [9.77, 0.587, 6.727], [8.875, 3.709, 23.605], [1.882, 8.96, 23.612], [7.126, 10.374, 24.091], [3.626, 1.314, 25.62], [5.85, 4.595, 19.62], [5.299, 3.322, 18.005], [1.922, 3.452, 21.57], [5.377, 2.461, 25.193], [9.029, 6.897, 20.945], [8.377, 6.919, 18.405], [3.631, 9.005, 25.571], [3.825, 0.777, 19.98], [2.944, 5.943, 18.304], [1.879, 6.238, 23.803], [7.128, 6.565, 25.615], [0.19, 2.393, 21.598], [7.127, 5.124, 24.089], [1.878, 3.71, 23.608], [5.23, 5.276, 16.964], [5.381, 3.707, 23.607], [3.627, 10.373, 24.094], [6.808, 7.659, 21.352], [8.877, 8.958, 23.609], [7.236, 6.178, 20.146], [0.129, 6.565, 25.617], [5.376, 0.987, 23.805], [7.128, 1.315, 25.615], [7.347, 2.813, 17.414], [0.178, 6.056, 20.228], [0.206, 5.929, 18.075], [8.877, 2.462, 25.19], [3.629, 3.756, 25.565], [0.965, 7.752, 20.379], [1.88, 7.709, 25.195], [1.878, 0.988, 23.804], [0.127, 1.316, 25.618], [3.63, 6.563, 25.616], [3.685, 4.732, 21.972], [0.121, 4.94, 21.968], [1.398, 4.366, 19.856], [0.128, 10.375, 24.093], [3.628, 5.124, 24.089], [8.825, 8.861, 21.461], [3.848, 8.108, 16.868], [5.374, 3.63, 21.424], [1.791, 4.22, 17.881], [7.103, 4.926, 21.861], [5.454, 10.032, 20.039], [8.875, 4.582, 19.735], [5.378, 7.71, 25.191], [1.878, 2.461, 25.193], [0.127, 9.006, 25.568], [5.135, 8.719, 21.551], [3.724, 10.292, 21.964], [5.618, 2.006, 19.495], [8.878, 0.985, 23.803], [1.909, 9.148, 21.394], [5.376, 8.959, 23.606], [7.143, 0.725, 20.31], [7.199, 10.147, 22.025], [5.378, 6.236, 23.8], [7.15, 2.342, 21.638], [7.125, 9.007, 25.565], [3.902, 0.14, 17.913], [7.128, 3.758, 25.567], [8.484, 9.881, 19.837], [0.125, 3.757, 25.564], [0.128, 5.125, 24.09], [8.878, 7.71, 25.194], [8.879, 6.237, 23.803], [0.039, 9.829, 22.005], [8.982, 3.326, 21.545], [1.344, 8.93, 15.231], [2.425, 1.168, 16.01], [4.786, 8.878, 14.085], [0.006, 3.03, 17.665], [2.46, 3.656, 16.042], [1.553, 9.417, 17.636], [5.545, 7.182, 19.063], [2.885, 9.862, 16.688], [8.711, 4.952, 17.035], [3.9, 9.796, 14.935], [4.661, 2.407, 16.263], [10.288, 9.956, 13.253], [3.619, 2.368, 21.216], [1.009, 5.686, 12.383], [0.382, 5.079, 14.789], [10.424, 5.643, 13.521], [3.498, 7.815, 21.236], [3.353, 3.144, 18.49], [10.187, 8.721, 14.721], [3.778, 8.088, 13.118], [9.141, 9.705, 15.627], [2.051, 0.043, 20.009], [8.842, 3.365, 18.223], [3.263, 2.42, 15.655], [4.461, 6.675, 17.76], [3.441, 2.446, 14.141], [9.343, 6.355, 17.36], [8.67, 2.13, 19.585], [9.648, 7.221, 16.179], [5.719, 7.976, 14.762]]}, "structure_after_r2SCAN": {"cell_angstrom": [10.5, 10.5, 31.0], "elements": "O O O O O O Si O Si Si Si O O O O O Si Si Si O O O O O O Si Si Si O O O Si O O O O Si O O O O Si O O O O Si Si O O Si Si O O Si O O O O O Si Si Si Si O O O Si O O O Si O O Hf O O Hf Hf Hf O O O Hf O O O O Hf O O O Hf O O Hf O O O O Hf O Hf O O Hf O O O O O O Hf Hf Hf O Hf Hf O O O Hf Hf O Hf O O O Hf O Hf O O O O O O O O Hf Hf O O Hf O O P O O O O W O O O O O O O P O O W O O O W P W O P O O O", "tags": "010001100100101110101101100111011110100001101111011100001100000110101010222211121121122122122121222111221222211122111111122211121211212121222211111111111111111111111111111111", "positions_angstrom": [[2.609, 7.785, 8.418], [6.366, 5.653, 11.87], [5.663, 5.964, 8.635], [4.306, 8.141, 6.47], [8.296, 1.01, 6.306], [7.275, 8.334, 12.12], [9.435, 0.618, 12.387], [8.242, 5.737, 7.63], [5.286, 4.387, 8.568], [9.268, 3.566, 11.773], [10.488, 8.053, 6.584], [6.395, 3.799, 7.559], [3.406, 4.648, 12.369], [2.153, 3.563, 5.85], [5.457, 3.854, 10.07], [0.842, 9.04, 10.063], [2.315, 5.427, 11.472], [8.825, 5.439, 6.143], [1.212, 7.634, 9.286], [3.838, 4.085, 7.907], [4.254, 1.27, 9.733], [2.686, 7.008, 11.03], [0.274, 1.742, 6.139], [7.724, 3.427, 11.346], [5.437, 10.002, 13.066], [6.728, 1.001, 6.636], [0.624, 3.317, 6.384], [3.01, 0.812, 10.663], [7.594, 6.949, 9.963], [9.628, 0.319, 10.816], [6.477, 1.127, 8.264], [5.54, 0.381, 9.342], [9.949, 7.211, 13.552], [6.378, 10.426, 10.642], [5.432, 3.149, 12.523], [6.797, 8.0, 7.654], [0.728, 4.449, 9.431], [1.538, 8.068, 6.066], [9.853, 0.628, 8.334], [2.889, 5.972, 6.394], [6.051, 10.086, 6.212], [3.706, 8.234, 11.51], [1.583, 0.952, 9.888], [4.785, 4.361, 5.49], [3.065, 1.899, 11.874], [2.144, 4.321, 10.262], [3.822, 3.097, 12.661], [0.222, 10.549, 9.678], [9.567, 6.902, 5.846], [10.092, 3.805, 10.393], [6.765, 9.889, 12.125], [6.597, 7.14, 11.245], [9.976, 4.324, 5.814], [4.895, 9.647, 8.534], [7.15, 6.618, 8.447], [6.222, 2.207, 5.653], [3.273, 9.737, 11.075], [0.701, 6.088, 9.61], [7.487, 4.775, 5.38], [0.604, 3.731, 7.938], [3.409, 4.463, 6.372], [5.507, 8.925, 7.216], [6.265, 3.812, 5.939], [6.258, 4.069, 11.471], [5.132, 7.781, 10.898], [0.049, 7.833, 8.235], [9.758, 2.219, 12.555], [2.859, 7.511, 6.834], [9.31, 4.876, 12.767], [9.984, 9.557, 6.234], [7.881, 0.355, 12.747], [9.77, 0.587, 6.727], [8.866, 4.154, 23.707], [1.873, 9.405, 23.714], [7.116, 10.819, 24.192], [3.616, 1.759, 25.721], [5.807, 4.98, 19.691], [5.302, 3.67, 18.07], [1.899, 3.85, 21.685], [5.368, 2.906, 25.295], [9.043, 7.345, 20.93], [8.35, 7.26, 18.403], [3.622, 9.45, 25.672], [3.799, 1.2, 20.02], [2.968, 6.195, 18.386], [1.869, 6.684, 23.904], [7.119, 7.01, 25.717], [0.169, 2.811, 21.767], [7.118, 5.569, 24.191], [1.869, 4.156, 23.71], [5.262, 5.607, 17.015], [5.371, 4.152, 23.708], [3.617, 10.818, 24.196], [6.809, 8.079, 21.411], [8.868, 9.403, 23.711], [7.226, 6.587, 20.215], [0.119, 7.01, 25.719], [5.366, 1.432, 23.907], [7.118, 1.76, 25.717], [7.349, 3.122, 17.54], [0.193, 6.442, 20.293], [0.199, 6.276, 18.136], [8.867, 2.907, 25.292], [3.619, 4.201, 25.666], [1.094, 8.062, 20.485], [1.87, 8.155, 25.297], [1.868, 1.433, 23.906], [0.117, 1.761, 25.719], [3.62, 7.008, 25.717], [3.67, 5.148, 22.072], [0.115, 5.374, 22.051], [1.385, 4.702, 19.94], [0.118, 10.82, 24.195], [3.618, 5.569, 24.191], [8.804, 9.276, 21.553], [3.811, 8.393, 16.943], [5.34, 4.06, 21.519], [1.796, 4.482, 17.987], [7.097, 5.364, 21.936], [5.433, 10.462, 20.128], [8.851, 4.951, 19.811], [5.369, 8.156, 25.293], [1.868, 2.906, 25.295], [0.117, 9.451, 25.67], [5.151, 9.168, 21.666], [3.704, 10.734, 22.053], [5.624, 2.401, 19.564], [8.868, 1.43, 23.904], [1.923, 9.544, 21.489], [5.366, 9.404, 23.708], [7.126, 1.137, 20.406], [7.185, 10.575, 22.123], [5.369, 6.681, 23.902], [7.117, 2.772, 21.736], [7.116, 9.452, 25.667], [3.943, 0.438, 17.941], [7.118, 4.203, 25.669], [8.458, 10.282, 19.933], [0.115, 4.202, 25.666], [0.118, 5.57, 24.192], [8.869, 8.156, 25.296], [8.869, 6.682, 23.905], [0.044, 10.203, 22.087], [8.956, 3.744, 21.658], [1.341, 9.078, 15.268], [2.463, 1.459, 16.029], [4.728, 9.024, 14.107], [0.014, 3.33, 17.777], [2.476, 3.958, 16.13], [1.543, 9.81, 17.655], [5.526, 7.544, 19.125], [2.912, 10.173, 16.73], [8.711, 5.235, 17.129], [3.867, 9.99, 14.927], [4.676, 2.735, 16.315], [10.307, 10.035, 13.23], [3.601, 2.791, 21.287], [1.038, 5.688, 12.41], [0.33, 5.156, 14.802], [10.422, 5.727, 13.52], [3.538, 8.225, 21.422], [3.344, 3.364, 18.581], [10.199, 8.85, 14.745], [3.733, 8.21, 13.143], [9.191, 9.901, 15.617], [2.064, 0.392, 20.055], [8.845, 3.687, 18.336], [3.28, 2.736, 15.704], [4.463, 6.977, 17.831], [3.42, 2.76, 14.184], [9.332, 6.643, 17.413], [8.712, 2.503, 19.74], [9.632, 7.417, 16.164], [5.636, 8.122, 14.818]]}, "run_times": ["melt and quench of 2 cells with the learned potential PET-MAD, 64 runs (174 atoms): 2,220 to 6,675 s each on 4 vCPUs (AMD EPYC, Intel Xeon).", "r²SCAN relaxation, 128 runs (174 atoms): 137 to 687 s each on 16 vCPUs (AMD EPYC, Intel Xeon).", "HSE06 single point, 4 runs (174 atoms): 412 to 804 s each on 16 vCPUs (AMD EPYC, Intel Xeon)."]}